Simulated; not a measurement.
{"formula": "LaY2RhAl3Si2", "space_group": "Amm2", "property": "electric field gradients and quadrupole couplings", "method": {"name": "r²SCAN", "program": "dft", "known_error": "In our tests on 74 crystals, 83 quadrupole couplings of various elements lay typically 10% from the measured ones, and within 25% four times in five, though small ones can be far off."}, "notes": ["The gradients are for atoms at rest. Vzz is the tensor's principal value of largest size. A coupling is the size of eQVzz/h, for the isotope's tabulated quadrupole moment Q (Stone, IAEA, INDC(NDS)-0833, 2021). A site's number counts its element's sites in the structure's order."], "caution": "Some of these results are doubtful; see the notes after them.", "values": {"sites": {"La": {"Vzz_1e21_V_per_m2": -3.24, "asymmetry": 0.61, "isotope": "139La", "quadrupole_coupling_size_MHz": 16.1, "highest_NQR_line_MHz": 3.32}, "Y": {"Vzz_1e21_V_per_m2": 2.38, "asymmetry": 0.17}, "Rh": {"Vzz_1e21_V_per_m2": 3.11, "asymmetry": 0.21}, "Al1": {"Vzz_1e21_V_per_m2": -3.33, "asymmetry": 0.34, "Vzz_axis": "along a", "isotope": "27Al", "quadrupole_coupling_size_MHz": 11.8, "highest_NQR_line_MHz": 3.47}, "Al2": {"Vzz_1e21_V_per_m2": -2.49, "asymmetry": 0.29, "Vzz_axis": "along a", "isotope": "27Al", "quadrupole_coupling_size_MHz": 8.81, "highest_NQR_line_MHz": 2.6}, "Si": {"Vzz_1e21_V_per_m2": -3.89, "asymmetry": 0.31}}}, "structure": {"cell": {"a": 4.291, "b": 12.199, "c": 6.966}, "sites": [["La", "2a", 0, 0, 0], ["Y", "4d", 0, 0.2067, 0.3789], ["Rh", "2a", 0, 0, 0.5734], ["Al", "2b", 0.5, 0, 0.3576], ["Al", "4e", 0.5, 0.1172, 0.6945], ["Si", "4e", 0.5, 0.1728, 0.0835]], "relaxed_in": "r²SCAN", "starting_structure": "a calculated one from the Open Quantum Materials Database"}, "ground_state": {"method": "r²SCAN", "program": "dft", "energy_above_hull_meV_per_atom": 31, "magnetic_order": "none"}, "notes_on_the_results": {"notes": ["By Löwdin's projections, Al1's p orbital along the axis of Vzz holds 0.89 electrons, and the two across it 0.66 each on average; Al2's p orbital along the axis of Vzz holds 0.90 electrons, and the two across it 0.67 each on average. These counts move charge from anions to cations, so they compare only between sites with like neighbours, and to about 0.03 electron. In our tests such counts followed large changes of a gradient, but not always those of about 10%.", "At La, Y, Rh and Si, a coarser mesh of k-points may change the gradient by up to a quarter, or by 0.04 × 10²¹ V/m² where it is small."]}, "run_times": {"this_property": ["r²SCAN single point with electric field gradients, 2 runs (9 atoms): 13 s (1,056 k-points) and 24 s (2,304 k-points) on 16 vCPUs (AMD EPYC).", "r²SCAN single point (9 atoms, 480 k-points): 34 s on 4 vCPUs (AMD EPYC).", "Together these used 12 vCPU-minutes."]}}